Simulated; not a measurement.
{"formula": "Ti2AlN", "space_group": "P6_3/mmc", "property": "vacancy", "of": {"defect": "N vacancy", "charge": 0}, "method": {"name": "r²SCAN supercell, relaxed in a fixed cell", "program": "dft", "known_error": "In 25 pure metals the vacancy's energy was 0.3 eV from the measured one on average and up to 1.1 eV off; no alloy or metallic compound was checked, and of magnetic compounds only two oxides, whose O vacancies were 0.3 and 0.9 eV too high."}, "notes": ["It is in a supercell of 96 atoms that repeats every 10.3 Å.", "In the compound the chemical potential of N is at most its element's, and wherever it is lower, the vacancy costs less by as much."], "values": {"formation_energy_with_its_atom_put_in_its_element_eV": 5.07, "the_same_with_no_atom_moved_eV": 5.17, "element_as": "N₂ molecules", "change_of_net_moment_muB": 0.0}, "structure": {"cell": {"a": 2.977, "c": 13.607}, "sites": [["Ti", "4f", "1/3", "2/3", 0.5857], ["Al", "2c", "1/3", "2/3", 0.25], ["N", "2a", 0, 0, 0]], "relaxed_in": "r²SCAN", "starting_structure": "a calculated one from the Materials Project"}, "ground_state": {"method": "r²SCAN", "program": "dft", "energy_above_hull_meV_per_atom": 0, "magnetic_order": "none"}, "notes_on_the_results": {"notes": ["Relaxing moves the nearest atoms: 6 Ti by 0.04 Å outwards on average.", "A learned potential (PET-OMat) gave DFT its first guess, and found no other low minimum by pushing the atoms around this vacancy."]}, "run_times": {"this_property": ["The learned potential PET-OMat, relaxations of a supercell with a vacancy (95 atoms, 1 defect position): 37 s on 16 vCPUs (AMD EPYC).", "r²SCAN relaxation in a fixed cell, 2 runs (18 k-points, 4 steps): 1.9 min (95 atoms) and 2.5 min (96 atoms) on 16 vCPUs (AMD EPYC).", "r²SCAN single point, 4 runs (95 atoms): from 27 s (18 k-points) to 3.2 min (18 k-points, spin-polarised) on 16 vCPUs (AMD EPYC), summing to 8.1 min.", "r²SCAN single point, 2 runs (8 atoms): 5 s (216 k-points) and 13 s (2,160 k-points) on 4 vCPUs (AMD EPYC).", "Together these used 3.5 vCPU-hours.", "Its runs, timed or not, include those on the perfect crystal, but not any shared ones behind its element's energy."]}}